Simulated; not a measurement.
{"formula": "Pb2ZrTiO6", "space_group": "I4mm", "property": "electric field gradients and quadrupole couplings", "method": {"name": "r²SCAN", "program": "dft", "known_error": "In our tests on 74 crystals, 83 quadrupole couplings of various elements lay typically 10% from the measured ones, and within 25% four times in five, though small ones can be far off."}, "notes": ["The gradients are for atoms at rest. Vzz is the tensor's principal value of largest size. A coupling is the size of eQVzz/h, for the isotope's tabulated quadrupole moment Q (Stone, IAEA, INDC(NDS)-0833, 2021). A site's number counts its element's sites in the structure's order.", "Spin–orbit coupling is left out, which can move the gradients at and beside Pb. In our tests it moved some heavy elements' by next to nothing, and Bi's in Bi₂Se₃ by over half.", "We haven't compared a gradient at Pb with measurement, so the known error doesn't cover it.", "The remaining notes are on the crystal's structure and ground state.", "The gap in r²SCAN is typically 20 to 30% too narrow, by our tests."], "caution": "The crystal's structure or ground state is in some doubt; see the notes after the results.", "structure": {"cell": {"a": 5.679, "c": 8.428}, "sites": [["Pb", "4b", 0, 0.5, 0], ["Zr", "2a", 0, 0, 0.2235], ["Ti", "2a", 0, 0, 0.7208], ["O", "2a", 0, 0, 0.4527], ["O", "2a", 0, 0, 0.9351], ["O", "8c", 0.2427, 0.2427, 0.6829]], "relaxed_in": "r²SCAN", "starting_structure": "an ordered model of a disordered alloy, made by putting other elements into a structure from the Materials Project or the Crystallography Open Database and relaxing it with the learned potential PET-OMat"}, "values": {"sites": {"Pb": {"Vzz_1e21_V_per_m2": -4.51, "asymmetry": 0.58}, "Zr": {"Vzz_1e21_V_per_m2": 3.79, "asymmetry": 0.0, "isotope": "91Zr", "quadrupole_coupling_size_MHz": 16.1, "highest_NQR_line_MHz": 4.83}, "Ti": {"Vzz_1e21_V_per_m2": 0.074, "asymmetry": 0.0, "Vzz_axis": "along c (towards a neighbouring O)", "isotope": "49Ti", "quadrupole_coupling_size_MHz": 0.443, "highest_NQR_line_MHz": 0.095}, "O1": {"Vzz_1e21_V_per_m2": -1.63, "asymmetry": 0.0, "isotope": "17O", "quadrupole_coupling_size_MHz": 1.01, "highest_NQR_line_MHz": 0.303}, "O2": {"Vzz_1e21_V_per_m2": -0.55, "asymmetry": 0.0, "isotope": "17O", "quadrupole_coupling_size_MHz": 0.34, "highest_NQR_line_MHz": 0.102}, "O3": {"Vzz_1e21_V_per_m2": -1.52, "asymmetry": 0.6, "isotope": "17O", "quadrupole_coupling_size_MHz": 0.941, "highest_NQR_line_MHz": 0.266}}}, "ground_state": {"method": "r²SCAN", "program": "dft", "energy_above_hull_meV_per_atom": 31, "magnetic_order": "none"}, "notes_on_the_results": {"notes": ["The remaining notes are on the crystal's structure and ground state.", "Another structure of this formula, one from the Materials Project in space group P4mm, lies 10 meV per atom below the crystal."]}, "run_times": {"this_property": ["r²SCAN single point with electric field gradients (10 atoms, 7×7×7 k-mesh): 10 s on 4 vCPUs (AMD EPYC)."]}}